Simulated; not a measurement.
{"formula": "MgCd2Te3", "space_group": "Cc", "property": "point defect", "of": {"defect": "Li on Mg's site"}, "method": {"name": "r²SCAN+rVV10 supercell at one k-point, searched from several starting structures in PBEsol, corrected for its size, and set against HSE06's band edges", "program": "VASP 6.6.1, with our DFT code for the band edges and the permittivity, and pydefect 0.10.1 for the correction", "known_error": "Twenty-four acceptors' levels were 0.26 eV from measured ones on average, and mostly too deep; formation energies were 0.5 eV off for Schottky and Frenkel pairs, nearly all in halides, and a like calculation of neutral oxygen vacancies was 0.8 eV off."}, "notes": ["Charges from +1 to −1 were calculated, in a supercell of 48 atoms whose images lie 12.1 Å apart. There, at one mean-value k-point, away from Γ, VASP relaxed ten defect structures with PBEsol, and then, with r²SCAN+rVV10, the best at each charge that the defect held. A relaxation stops, often at its first step in the second functional, once it is predicted to gain under 4 meV more in the first or 8 meV in the second, and that gain is counted. One that runs out of steps may have up to 50 meV left. The size correction (after Kumagai and Oba) uses a static permittivity of 9.1 to 9.2 by axis.", "The remaining notes are on the crystal's structure and ground state.", "The gap in r²SCAN+rVV10 is typically 20 to 30% too narrow, by our tests.", "With spin–orbit coupling a gap in r²SCAN+rVV10 is usually too narrow, so it needn't be nearer the real one than the gap without."], "structure": {"cell": {"a": 7.946, "b": 13.766, "c": 7.953, "beta": 109.47}, "sites": [["Mg", "4a", 0, 0.0829, 0], ["Cd", "4a", 0.0007, 0.2493, 0.5018], ["Cd", "4a", 0.0013, 0.4166, 0.0012], ["Te", "4a", 0.3715, 0.0836, 0.1244], ["Te", "4a", 0.3776, 0.2522, 0.6251], ["Te", "4a", 0.3784, 0.4189, 0.1291]], "relaxed_in": "r²SCAN+rVV10", "starting_structure": "a calculated one from the Alexandria database"}, "values": {"host_band_gap_eV": 2.15, "stable_charges": [1, 0, -1], "transition_levels": [{"charges": "+1/0", "above_valence_band_eV": 0.03, "below_conduction_band_eV": 2.12}, {"charges": "0/-1", "above_valence_band_eV": 0.1, "below_conduction_band_eV": 2.05, "kind": "shallow acceptor"}], "formation_energy_with_fermi_level_at_valence_band_top_eV": {"+1": 1.16, "0": 1.19, "-1": 1.28}, "formation_energy_with_fermi_level_in_mid_gap_eV": 0.21, "growth_for_these_energies": {"favours_the_defect": "most", "chemical_potentials_from_elements_at_0_K_eV": {"Li": -1.72, "Mg": -1.97}, "in_equilibrium_with": ["solid MgTe from the Materials Project", "solid Li₂Te from the Materials Project", "solid MgTe₂ from the Materials Project"]}}, "ground_state": {"method": "r²SCAN+rVV10", "program": "our DFT code", "energy_above_hull_meV_per_atom": 2, "magnetic_order": "none"}, "notes_on_the_results": {"notes": ["Aligned by the mean electrostatic potential, HSE06's valence-band top lies 0.24 eV below r²SCAN+rVV10's, and its conduction-band bottom 0.13 eV above r²SCAN+rVV10's, whose gap is 1.78 eV with the supercell's settings. These values leave out spin–orbit coupling, which narrows the ground state's gap by 0.26 eV. Unless it is said below, a deep level stays put while those edges move, so its depth changes by that edge's shift.", "The level (0/−1) is shallow: no deeper state of its hole was found by a search that began in PBEsol, and a hydrogen-like model with a calculated band mass of 0.59 free-electron masses binds it by roughly 0.095 eV.", "At a charge of −1, it has 4 Te at 2.71 Å, where Mg had 4 Te at 2.78 Å. At a charge of +1, it has 4 Te at 2.60 to 2.81 Å, where Mg had 4 Te at 2.78 Å, and lies 0.6 Å off the site, and 2 Te atoms have moved 0.8 to 0.9 Å off their sites, and two Te have formed a bond of 2.86 Å.", "These energies put the crystal 2 meV per atom above its competing phases of other formulas, which is within the functional's error, so it is taken as level with them, which narrows the chemical potentials' range or fixes them.", "With the Fermi level less than 0.87 eV below the conduction-band bottom its energy is below zero, so it would form until it had pushed the Fermi level back.", "The level (+1/0) lies so near the valence-band top that the charge +1 may not be stable. This Li has no valence electron left to give once the defect's charge is −1, so at +1 the further holes are on the host's atoms. Only the nearest neighbours are listed, so longer bonds may be left out."]}, "run_times": {"this_property": ["Our DFT code, r²SCAN single point, 2 runs (12 atoms): 16 s (3×3×3 k-mesh) and 43 s (96 k-points) on 4 vCPUs (Intel Xeon 6975P-C).", "Our DFT code, r²SCAN single point with band energies, 3 runs (12 atoms): from 18 s (3×3×3 k-mesh, bands at 5 k-points) to 40 s (3×3×3 k-mesh, bands at 80 k-points) on 4 vCPUs, summing to 88 s.", "Our DFT code, HSE06 single point (12 atoms, 3×3×3 k-mesh): 2.4 min on 16 vCPUs (AMD EPYC).", "Our DFT code, r²SCAN DFPT Γ-point phonons, permittivity and Born charges with their ground state (12 atoms, 36 k-points, 180-point k-mesh for the density and further k-points of its own for the field's response): 11 s on one H100 GPU.", "pydefect, finite-size charge corrections, 9 runs: 2 to 3 s each on 4 vCPUs (AMD EPYC), summing to 22 s.", "Its runs, timed or not, include those on the perfect crystal, and any on an element, but not those behind its hull of competing phases."]}}